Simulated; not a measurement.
{"formula": "Y3CoC4", "space_group": "Immm", "property": "magnetic ground state among collinear orders", "method": {"name": "r²SCAN", "program": "dft", "known_error": "On metals of V to Ni other than oxides and halides in our tests, it told rightly whether a magnet has a net moment or is an antiferromagnet in 82 of 96, made strong magnets' net moments 14% too large on average, and gave moments to 13 of 22 that have no magnetic order. Its competing phases and elements may have used any of our builds. Put on one zero, their energies agreed within 0.13 meV per atom in nine of ten, but about one magnetic run in fifty ended in another state."}, "notes": ["The moments are spins alone, and a site's is that within a sphere whose radius is about 0.4 of its atom's shortest bond.", "r²SCAN puts the magnetic metals Cr, Fe and Co too low in energy beside many of their compounds, so one that has been made can seem unstable, most of all where that element is among its competing phases.", "Plain r²SCAN's moments in the antiferromagnetic metals that we tested were about right where the measured ones are large, but 1 to 2 μB too high where those are about 2 μB or less. Plain r²SCAN also gives moments, small or large, to many metals that have no magnetic order."], "caution": "Some of these results are doubtful; see the notes after them.", "structure": {"cell": {"a": 3.646, "b": 4.664, "c": 13.023}, "sites": [["Y", "2a", 0, 0, 0], ["Y", "4j", 0.5, 0, 0.3179], ["Co", "2c", 0.5, 0.5, 0], ["C", "8l", 0, 0.3488, 0.3725]], "relaxed_in": "r²SCAN", "starting_structure": "a calculated one from the Alexandria database"}, "values": {"magnetic_order": "antiferromagnetic", "kind_of_order_is_decided_in_this_method": true, "net_moment_μB_per_formula_unit": 0.0, "site_moments_μB": {"Co": [1.64, -1.64]}, "list_of_orders": [{"order": "the ground state's order (spins opposed in none of the Co–Co pairs at 3.70 Å, all at 4.59 Å and half at 7.11 Å)", "energy_meV_per_magnetic_atom": -75}, {"order": "spins opposed in half of the Co–Co pairs at 3.70 Å, all at 4.59 Å and half at 7.11 Å", "energy_meV_per_magnetic_atom": -66}, {"order": "spins opposed in all of the Co–Co pairs at 3.70 Å, all at 4.59 Å and half at 7.11 Å", "energy_meV_per_magnetic_atom": -49}, {"order": "spins opposed in none of the Co–Co pairs at 3.70 Å, none at 4.59 Å and all at 7.11 Å", "energy_meV_per_magnetic_atom": -7.0}, {"order": "parallel spins", "energy_meV_per_magnetic_atom": 0}]}, "ground_state": {"method": "r²SCAN", "program": "dft", "energy_above_hull_meV_per_atom": 113}, "notes_on_the_results": {"notes": ["By their coarse meshes of k-points, the list's energies can be several meV off.", "Spins are parallel out to 3.65 Å, and opposed in all of the Co–Co pairs at 4.66 Å and in all at 5.92 Å. The spins form alternating (011) layers, 4.4 Å apart. Only some starts reach its moments, and DFT often gives such a metal moments that the real one lacks, so this one's may not be real.", "This is the lowest state found from 15 collinear starts. The list's distances and energies, per Co, are from rougher runs with fewer k-points, on one structure close to the final one. With the two compared states relaxed and with the full k-points, this state lies 52 meV per Co below parallel spins. The list leaves out further states, from +110 up.", "Parallel spins gain 51 meV per Co over the state without moments, to which they first led, when they are relaxed from the opposed order's symmetrised structure and larger moments. That shifts atoms by up to 0.14 Å, and the gain includes any tilts or other moves that come with it. The comparison of the orders is with that state."]}}